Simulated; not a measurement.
{"formula": "Ti3Te", "space_group": "I-4", "property": "electric field gradients and quadrupole couplings", "method": {"name": "r²SCAN", "program": "dft", "known_error": "In our tests on 74 crystals, none a known magnet or with a U, 83 quadrupole couplings lay typically 10% from the measured ones, but small ones can be far off, and in four salts with nearly degenerate d orbitals Fe's Mössbauer splittings were mostly 1.6 to 3 times too large."}, "notes": ["The gradients are for atoms at rest. Vzz is the tensor's principal value of largest size. A coupling is the size of eQVzz/h, for the isotope's tabulated quadrupole moment Q (Stone, IAEA, INDC(NDS)-0833, 2021). A site's number counts its element's sites in the structure's order.", "Spin–orbit coupling is left out, which can move the gradients at and beside Te. In our tests it moved some heavy elements' by next to nothing, and Bi's in Bi₂Se₃ by over half.", "The gradients are those of the magnetic state, whose order, uneven filling of the orbitals or slight distortion can give a site a gradient or an asymmetry that the structure's symmetry forbids. Where it makes a site's atoms differ, the largest is given. An NQR line leaves out the hyperfine field of that order, which would split it."], "caution": "Some of these results are doubtful; see the notes after them.", "values": {"sites": {"Ti1": {"Vzz_1e21_V_per_m2": 4.19, "asymmetry": 0.97, "isotope": "49Ti", "quadrupole_coupling_size_MHz": 25.0, "highest_NQR_line_MHz": 4.82}, "Ti2": {"Vzz_1e21_V_per_m2": -1.89, "asymmetry": 0.73, "Vzz_axis": "at 39° to its shortest bond (to Ti)", "isotope": "49Ti", "quadrupole_coupling_size_MHz": 11.3, "highest_NQR_line_MHz": 2.28}, "Ti3": {"Vzz_1e21_V_per_m2": -3.63, "asymmetry": 0.71, "Vzz_axis": "towards a neighbouring Ti", "isotope": "49Ti", "quadrupole_coupling_size_MHz": 21.7, "highest_NQR_line_MHz": 4.39}, "Te": {"Vzz_1e21_V_per_m2": 8.1, "asymmetry": 0.5}}}, "structure": {"cell": {"a": 10.48, "c": 5.353}, "sites": [["Ti", "8g", 0.0132, 0.1478, 0.235], ["Ti", "8g", 0.083, 0.5991, 0.0559], ["Ti", "8g", 0.1924, 0.7152, 0.4705], ["Te", "8g", 0.0238, 0.2147, 0.734]], "relaxed_in": "r²SCAN", "starting_structure": "a guess, made by putting other elements into another crystal's structure, and relaxing or resizing it with learned potentials"}, "ground_state": {"method": "r²SCAN", "program": "dft", "energy_above_hull_meV_per_atom": 24, "magnetic_order": "ferromagnetic", "kind_of_order_is_decided_in_this_method": false}, "notes_on_the_results": {"notes": ["At Te, a coarser mesh of k-points may change the gradient by up to a quarter, or by 0.04 × 10²¹ V/m² where it is small.", "Where the asymmetry is near 1, Vzz's sign and axis say little.", "The remaining notes are on the crystal's structure and ground state.", "The magnetic order is undecided, since the lowest states are too close to rank with confidence. DFT often gives a metal weak moments that the real one lacks, so this one's may not be real."]}, "run_times": {"this_property": ["r²SCAN single point with electric field gradients, 2 runs (16 atoms, spin-polarised): 1.8 min (320 k-points) and 2.9 min (648 k-points) on 16 vCPUs (AMD EPYC)."]}}